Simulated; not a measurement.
{"fragment": "BH2", "formula": "BH2", "covered_by": "Br*, 8 in the cell, or 7.2 a nm²", "face": "Mo(321)", "about": "Part of a network of reactions for the thermal atomic layer deposition of Mo on itself. The slab was cut from the crystal at rev-vdW-DF2's lattice (a = 3.149 Å), and is 8.2 Å thick, with its lowest 45% of atoms held. It has narrow (110) terraces, between close-packed steps. In rev-vdW-DF2's tests of this slab with Cl, CO and an adatom, a finer k-mesh than the energies' moved an energy of adsorption by up to 0.02 eV (0.9%), a wider cell (where the site was the same) by 0.010 eV (0.5%), and more held layers by 0.007 eV (0.4%), where the percentages are of those energies' mean size.", "method": "Plane-wave PAW DFT in our DFT code. rev-vdW-DF2 made the structures and vibrations, from starts that learned potentials proposed, and r²SCAN+rVV10, optB88-vdW and RPBE are single points on those structures. optB88-vdW is close kin to rev-vdW-DF2, so their agreement shows little. RPBE has no dispersion, so it binds large fragments too weakly, to the slab and to each other. A star marks what is adsorbed. Energies are electronic, with no zero-point energy unless they say so. PET-MAD ran with D3 dispersion. The slab is Mo66, with its lowest 30 atoms held, in a cell of 1.11 nm² by 25 Å, with a dipole correction. Its k-mesh is 2×2 shifted for structures and 3×3 for energies, which are extrapolated from a Gaussian smearing of 0.2 eV. Each energy had a search for lower electronic states. rev-vdW-DF2's also tested for a magnet, and the other methods have spin only where it found one. In a bond or a structure the slab's atoms are marked (s) and the layer's (l), and z is from the slab's highest atom under the layer alone. Atoms count as bonded within 1.22 times the sum of their covalent radii plus 0.1 Å, and hollows of different stacking aren't told apart. Wavenumbers are with the slab held still, so by the reduced mass the stretch of a bond to one of its atoms is too low, by up to about half where that atom is much the lighter. The layer is held still too, so the stretch of a heavy atom's bond to one of its light atoms can be several times too low. The layer's copies are spectators, and whatever the equation names is added to them. Every structure has that same count, which stay whole on the slab but are arranged anew, and its energy is taken against the layer alone, as its own search arranged it, which needn't be the lowest way. What is added can squeeze the spectators into the rest of a small cell, which can cost more than on a wide face at this coverage. Only a metal atom that is added, bare or in a complex, may bond to spectators, and not if one of its ligands is their like. Any other bond to one counts as another species, and so as another step. Whether such a layer would form, or last at a process's temperature, isn't tested here.", "the_layer_alone_in_rev-vdW-DF2": {"copies_by_their_bonds": {"Br to 3 Mo": 5, "Br to 2 Mo": 3}}, "known_errors": ["Against 9 binding energies of H, O and small molecules on Ru, Rh and Ir, derived from measurements, the mean absolute error was 0.33 eV (29% of the mean size) in rev-vdW-DF2, 0.49 (43%) in r²SCAN+rVV10, 0.33 (29%) in optB88-vdW and 0.29 (25%) in RPBE. In rev-vdW-DF2, all of them were too strong. RPBE's error is mostly that of NH₃ and two alkanes, which it binds too weakly or not at all. In rev-vdW-DF2, 7 differences between them of over 0.2 eV (0.61 on average) were 25% off, and 100% had the right sign. So rev-vdW-DF2 missed our pass mark (0.2 eV and 25%, with differences under 50% off and 85% right in sign). Trends between faces are barely tested. No measured case had a halogen, a precursor or a large ligand, or was on Mo or a compound.", "That check is of clean faces. Among spectators only two values were checked, water's binding among O on Ru and CO's barrier to burning among O on Rh (with 0.44 of a layer, against the measured 0.5), and the mean absolute error was 0.18 eV (20% of the mean size) in rev-vdW-DF2, 0.33 (37%) in r²SCAN+rVV10, 0.18 (21%) in optB88-vdW and 0.27 (30%) in RPBE. These are too few for a pass.", "A lower arrangement may exist. A fragment that is no step's reactant has seldom had such a start.", "Of 161 random states and tops on covered faces, a search twice as long from another seed found one lower by over 0.1 eV for 29 (18%), by 1.12 eV at most, and only a higher one for 25. It found one for 1 of the 2 that had none.", "In 14 random cases with no spin in the narrower cells, VASP's r²SCAN+rVV10 gave the saddles' heights over their two ends within 0.008 eV of this program's on average (1.0% of their mean size), and 0.04 eV at worst."], "search": "The learned potential PET-MAD relaxed 68 starts, and then 32 changes to the lowest. Some were set aside, as it bonded to a spectator (17 starts); it broke up (1 start). Another learned potential relaxed the lowest again. DFT relaxed 5 of the proposed structures.", "reaction": "BH3(g) → BH2* + 0.5 H2(g)", "its_energy_eV": {"covered": {"rev-vdW-DF2": -2.17, "r²SCAN+rVV10": -2.38, "optB88-vdW": -1.94, "RPBE": -1.57, "range": "0.81 eV, 40% of their mean size (0.44 eV without RPBE)", "signs": "agree"}, "clean": {"rev-vdW-DF2": -2.75, "r²SCAN+rVV10": -2.96, "optB88-vdW": -2.54, "RPBE": -2.3}}, "rise_from_the_clean_face_eV": {"rev-vdW-DF2": 0.58, "r²SCAN+rVV10": 0.58, "optB88-vdW": 0.6, "RPBE": 0.73, "range": "0.15 eV, 24% of their mean size (0.02 eV without RPBE)", "signs": "agree"}, "in_rev-vdW-DF2": {"bonded": "B to 4 Mo; H to 2 Mo", "bonded_on_the_clean_face": "B to 4 Mo; H to 1 Mo (×2)", "bonds_to_the_slab_Å": {"B1–Mo(s)": [2.22, 2.34, 2.47, 2.5], "H3–Mo(s)": [1.92, 1.98]}, "own_bonds_Å": {"B1–H2": 1.21, "B1–H3": 1.45}, "bader_charge_e": -0.75, "bader_charges_e": {"B1": 0.19, "H2": -0.55, "H3": -0.39}, "work_function_eV": {"the_layer_alone": 4.8, "with_it": 4.75}, "wavenumbers_cm-1": "214 353 445 521 589 979 1014 1309 2455", "to_the_nearest_spectators_Å": ["H3–Br(l) 3.21", "B1–Br(l) 3.51", "B1–Br(l) 3.71"], "structure_Å": "B1 0.00 0.00 0.19; H2 -0.17 -0.08 1.39; H3 1.31 -0.60 0.11; Mo(s) 0.89 -1.47 -1.62; Mo(s) -1.16 0.42 -1.65; Mo(s) 1.88 1.00 -0.79; Mo(s) -1.10 -2.21 0.00; Br(l) 3.69 -2.61 0.90; Br(l) 2.77 1.45 1.77; Br(l) 0.32 -3.12 2.16"}, "run_times": ["a search for a fragment's layers with the learned potential PET-MAD (80 atoms): 1,200 s on 16 vCPUs (AMD EPYC).", "anneals by molecular dynamics, and relaxations with a learned potential, and not DFT (74 atoms): 99 s on one shared H100.", "relaxations with a learned potential, and not DFT, 2 runs (74 to 77 atoms): 1 s each on one shared H100.", "rev-vdW-DF2 relaxation of a slab in our DFT code, 9 runs (74 to 77 atoms): 63 to 266 s each on 16 vCPUs (AMD EPYC, Intel Xeon).", "rev-vdW-DF2 single point on a slab in our DFT code, with a search for lower electronic states, 3 runs (74 to 77 atoms): 50 to 720 s each on 16 vCPUs (AMD EPYC, Intel Xeon).", "a search for a fragment's poses with the learned potential PET-MAD (69 atoms): 102 s on 16 vCPUs (AMD EPYC).", "a search for a fragment's poses among spectators with the learned potential PET-MAD (77 atoms): 229 s on 16 vCPUs (AMD EPYC).", "r²SCAN+rVV10 single point on a slab in our DFT code, with a search for lower electronic states, 2 runs (74 to 77 atoms): 220 to 234 s each on 16 vCPUs (AMD EPYC, Intel Xeon).", "optB88-vdW single point on a slab in our DFT code, with a search for lower electronic states, 2 runs (74 to 77 atoms): 78 to 91 s each on 16 vCPUs (AMD EPYC).", "RPBE single point on a slab in our DFT code, with a search for lower electronic states, 2 runs (74 to 77 atoms): 71 to 85 s each on 16 vCPUs (AMD EPYC, Intel Xeon).", "rev-vdW-DF2 force constants of an adsorbate by finite differences in our DFT code (77 atoms): 400 s on 16 vCPUs (Intel Xeon)."]}